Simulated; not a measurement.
{"material": "CuAu(101) on Si-ended W₅Si₃(110) (W₅Si₃ structure)", "family": "metal films on silicides and a germanide", "design": {"metal": "CuAu(101)", "substrate": "W5Si3(110):Si"}, "interface": "CuAu(101) on Si-ended W₅Si₃(110) (W₅Si₃ structure)", "metal_structure": "L1₀", "model": "A clean film on a clean face, at 0 K. It is strained to a common cell with at least six of its atoms to a layer, and never to a smaller one or a multiple of that, even where the two lattices match, so it usually meets the face at many different sites. The work of adhesion is the work to part them, or twice the metal's surface energy if that is less. The contact angle follows from it by the Young–Dupré equation.", "method": "r²SCAN+rVV10 with PAW at 450 eV, in the DFT code. The learned potential PET-MAD searched for the face's reconstruction and the film's placing, and DFT relaxed the lowest that it found, with the ceramic's lower half held and the film's outer layers rigid. There is no dipole correction. Each material's crystal and surface energy, and an insulator's band edges, were calculated once beforehand, and aren't among this design's timed runs.", "check_against_measurements": {"summary": "No measurement of wetting was found for these crystals, so the values are unchecked. On insulating oxides and halides, the same method's changes were 0.73 J/m² off, against 0.84 for predicting none.", "properties": {}}, "warnings": ["This face's ending names its highest atoms, or an ionic crystal's highest cation, which needn't make up its whole outer plane.", "The film is perfectly ordered, and none of its elements is let gather at a face. Its contact angle is only formal."], "work_of_adhesion_J_per_m2": 2.59, "work_to_part_J_per_m2": 2.59, "work_to_part_before_sides_relax_J_per_m2": 2.97, "work_to_part_by_PET_MAD_J_per_m2": 1.85, "given_back_as_sides_relax_J_per_m2": {"film": 0.35, "ceramic": 0.03}, "contact_angle_degrees": 33, "metal_surface_energy_J_per_m2": 1.41, "ceramic_surface_energy_mean_of_both_faces_J_per_m2": 2.75, "first_layer_above_highest_ceramic_atom_angstrom": 1.64, "first_layer_to_nearest_ceramic_atom": {"Au–W": {"least_angstrom": 2.92, "mean_angstrom": 3.23, "film_atoms": 5, "film_atoms_near_the_least": 4, "near_means_within_angstrom": 0.35}, "Au–Si": {"least_angstrom": 2.46, "mean_angstrom": 2.57, "film_atoms": 5, "film_atoms_near_the_least": 5, "near_means_within_angstrom": 0.35}, "Cu–W": {"least_angstrom": 2.69, "mean_angstrom": 3.07, "film_atoms": 5, "film_atoms_near_the_least": 3, "near_means_within_angstrom": 0.35}, "Cu–Si": {"least_angstrom": 2.33, "mean_angstrom": 2.39, "film_atoms": 5, "film_atoms_near_the_least": 5, "near_means_within_angstrom": 0.35}}, "in_the_top_angstrom_of_a_cell_of_the_bare_face": "3 Si", "area_angstrom2": 66.9, "film_principal_strains": [0.0453, -0.0076], "angle_as_laid_between_film_shortest_in_plane_bond_and_face_shortest_repeat_degrees": 14.1, "k_mesh": [4, 3, 1], "crystals": ["W₅Si₃ is indexed in I4/mcm, with a = 9.601 Å, c = 4.930 Å, as DFT relaxed it. It started from the Materials Project's entry mp-31219, which PET-MAD relaxed first.", "CuAu is indexed in P4/mmm, with a = 2.845 Å, c = 3.533 Å, as DFT relaxed it. It started from the Crystallography Open Database's entry 9004223, which PET-MAD relaxed first."], "structure_relaxed_by_PET_MAD": {"cell_angstrom": [[-5.54, 4.634, 0.0], [-3.366, -9.269, 0.0], [0.0, 0.0, 32.055]], "elements": ["W", "W", "W", "W", "Si", "Si", "W", "W", "W", "W", "Si", "Si", "Si", "Si", "W", "W", "W", "W", "W", "W", "W", "W", "Si", "Si", "W", "W", "W", "W", "Si", "Si", "Si", "Si", "W", "W", "W", "W", "Si", "Si", "W", "W", "W", "W", "Si", "Si", "Si", "Si", "W", "W", "W", "W", "W", "W", "W", "W", "Si", "Si", "W", "W", "W", "W", "Si", "Si", "Si", "Si", "Cu", "Cu", "Cu", "Cu", "Cu", "Au", "Au", "Au", "Au", "Au", "Cu", "Cu", "Cu", "Cu", "Cu", "Au", "Au", "Au", "Au", "Au", "Cu", "Cu", "Cu", "Cu", "Cu", "Au", "Au", "Au", "Au", "Au", "Cu", "Cu", "Cu", "Cu", "Cu", "Au", "Au", "Au", "Au", "Au"], "positions_angstrom": [[-5.246, -0.719, 5.769], [-6.928, -5.353, 5.769], [-2.821, -1.599, 5.77], [-4.504, -6.233, 5.77], [-4.874, -3.477, 5.5], [-3.191, 1.157, 5.5], [-2.607, -4.3, 6.568], [-0.924, 0.335, 6.568], [-7.139, -2.654, 6.569], [-5.456, 1.98, 6.569], [-6.193, -0.375, 7.984], [-7.876, -5.01, 7.984], [-1.869, -1.943, 7.984], [-3.552, -6.577, 7.984], [-4.454, -2.325, 7.965], [-2.771, 2.309, 7.965], [-5.29, -4.625, 7.967], [-3.608, 0.009, 7.967], [-7.111, -2.663, 9.3], [-5.428, 1.971, 9.3], [-2.635, -4.288, 9.299], [-0.952, 0.346, 9.299], [-4.873, -3.475, 10.248], [-3.19, 1.16, 10.248], [-2.744, -1.626, 10.334], [-4.427, -6.26, 10.334], [-5.319, -0.691, 10.335], [-7.002, -5.326, 10.335], [-0.421, -1.159, 11.352], [-2.104, -5.793, 11.352], [-1.262, -3.476, 11.352], [-2.945, -8.11, 11.352], [-6.153, -3.008, 12.37], [-4.475, 1.62, 12.37], [-3.588, -3.937, 12.375], [-1.906, 0.69, 12.365], [-4.037, -1.173, 12.477], [-5.714, -5.792, 12.471], [-1.781, -1.98, 13.389], [-3.463, -6.604, 13.378], [-6.284, -0.338, 13.391], [-7.964, -4.976, 13.383], [-7.026, -2.689, 14.763], [-5.337, 1.936, 14.778], [-2.723, -4.252, 14.782], [-1.037, 0.375, 14.751], [-5.299, -4.64, 14.77], [-3.605, -0.01, 14.757], [-4.455, -2.312, 14.792], [-6.139, -6.951, 14.757], [-6.213, -0.353, 16.129], [-7.918, -5.0, 16.097], [-1.83, -1.956, 16.13], [-3.525, -6.59, 16.114], [-4.005, -1.143, 17.261], [-5.746, -5.817, 17.206], [-3.665, -3.959, 17.155], [-1.903, 0.699, 17.096], [-6.166, -3.02, 17.127], [-4.454, 1.571, 17.16], [-1.332, -3.468, 18.136], [-2.955, -8.119, 18.117], [-5.92, 3.458, 18.148], [-7.654, -1.137, 18.092], [-12.122, -4.498, 19.372], [-9.067, -9.068, 19.924], [-8.86, -13.871, 19.317], [-11.832, -9.122, 19.872], [-9.008, -4.569, 20.137], [-7.538, -6.729, 19.918], [-10.553, -6.763, 20.207], [-10.57, -11.816, 20.079], [-13.339, -6.843, 19.578], [-13.709, -11.708, 19.831], [-11.676, -2.671, 22.14], [-8.911, -7.305, 22.201], [-9.107, -11.936, 22.173], [-12.005, -7.412, 22.175], [-12.175, -11.953, 22.159], [-7.633, -9.664, 21.997], [-10.542, -9.704, 22.124], [-10.729, -14.227, 22.125], [-13.459, -9.672, 21.937], [-10.369, -5.004, 22.253], [-11.76, -5.532, 24.339], [-9.109, -10.166, 24.339], [-9.348, -14.801, 24.339], [-11.998, -10.166, 24.339], [-8.871, -5.532, 24.339], [-7.546, -7.849, 24.339], [-10.435, -7.849, 24.339], [-10.673, -12.484, 24.339], [-13.324, -7.849, 24.339], [-10.196, -3.215, 24.339], [-11.666, -3.709, 26.555], [-9.016, -8.343, 26.555], [-9.254, -12.978, 26.555], [-11.904, -8.343, 26.555], [-12.143, -12.978, 26.555], [-7.69, -10.66, 26.555], [-10.579, -10.66, 26.555], [-7.452, -6.026, 26.555], [-13.468, -10.66, 26.555], [-10.341, -6.026, 26.555]]}, "structure_relaxed_by_DFT": {"cell_angstrom": [[-5.54, 4.634, 0.0], [-3.366, -9.269, 0.0], [0.0, 0.0, 32.055]], "elements": ["W", "W", "W", "W", "Si", "Si", "W", "W", "W", "W", "Si", "Si", "Si", "Si", "W", "W", "W", "W", "W", "W", "W", "W", "Si", "Si", "W", "W", "W", "W", "Si", "Si", "Si", "Si", "W", "W", "W", "W", "Si", "Si", "W", "W", "W", "W", "Si", "Si", "Si", "Si", "W", "W", "W", "W", "W", "W", "W", "W", "Si", "Si", "W", "W", "W", "W", "Si", "Si", "Si", "Si", "Cu", "Cu", "Cu", "Cu", "Cu", "Au", "Au", "Au", "Au", "Au", "Cu", "Cu", "Cu", "Cu", "Cu", "Au", "Au", "Au", "Au", "Au", "Cu", "Cu", "Cu", "Cu", "Cu", "Au", "Au", "Au", "Au", "Au", "Cu", "Cu", "Cu", "Cu", "Cu", "Au", "Au", "Au", "Au", "Au"], "positions_angstrom": [[-5.246, -0.719, 5.769], [-6.928, -5.353, 5.769], [-2.821, -1.599, 5.77], [-4.504, -6.233, 5.77], [-4.874, -3.477, 5.5], [-3.191, 1.157, 5.5], [-2.607, -4.3, 6.568], [-0.924, 0.335, 6.568], [-7.139, -2.654, 6.569], [-5.456, 1.98, 6.569], [-6.193, -0.375, 7.984], [-7.876, -5.01, 7.984], [-1.869, -1.943, 7.984], [-3.552, -6.577, 7.984], [-4.454, -2.325, 7.965], [-2.771, 2.309, 7.965], [-5.29, -4.625, 7.967], [-3.608, 0.009, 7.967], [-7.111, -2.663, 9.3], [-5.428, 1.971, 9.3], [-2.635, -4.288, 9.299], [-0.952, 0.346, 9.299], [-4.873, -3.475, 10.248], [-3.19, 1.16, 10.248], [-2.744, -1.626, 10.334], [-4.427, -6.26, 10.334], [-5.319, -0.691, 10.335], [-7.002, -5.326, 10.335], [-0.421, -1.159, 11.352], [-2.104, -5.793, 11.352], [-1.262, -3.476, 11.352], [-2.945, -8.11, 11.352], [-6.153, -3.008, 12.362], [-4.47, 1.625, 12.359], [-3.591, -3.935, 12.362], [-1.911, 0.692, 12.36], [-4.032, -1.159, 12.476], [-5.705, -5.777, 12.473], [-1.777, -1.968, 13.378], [-3.458, -6.606, 13.373], [-6.281, -0.329, 13.377], [-7.96, -4.977, 13.372], [-7.013, -2.684, 14.74], [-5.331, 1.953, 14.747], [-2.727, -4.241, 14.751], [-1.028, 0.378, 14.73], [-5.298, -4.63, 14.776], [-3.606, -0.001, 14.766], [-4.448, -2.3, 14.766], [-6.119, -6.945, 14.742], [-6.222, -0.338, 16.078], [-7.908, -4.999, 16.075], [-1.837, -1.945, 16.093], [-3.498, -6.572, 16.07], [-4.018, -1.114, 17.216], [-5.715, -5.81, 17.176], [-3.655, -3.928, 17.116], [-1.9, 0.711, 17.06], [-6.149, -2.986, 17.1], [-4.434, 1.625, 17.103], [-1.305, -3.465, 18.083], [-2.958, -8.097, 18.08], [-5.919, 3.471, 18.111], [-7.646, -1.105, 18.057], [-12.202, -4.501, 19.283], [-9.168, -9.149, 19.9], [-8.868, -13.873, 19.26], [-11.843, -9.079, 19.808], [-9.007, -4.542, 20.084], [-7.582, -6.758, 19.88], [-10.556, -6.738, 20.105], [-10.581, -11.807, 20.011], [-13.349, -6.868, 19.506], [-13.775, -11.729, 19.698], [-11.66, -2.649, 22.059], [-8.926, -7.294, 22.117], [-9.081, -11.918, 22.073], [-12.008, -7.405, 22.063], [-12.223, -11.957, 22.037], [-7.625, -9.643, 21.897], [-10.568, -9.724, 22.052], [-10.725, -14.208, 22.023], [-13.468, -9.675, 21.826], [-10.379, -5.016, 22.162], [-11.763, -5.558, 24.213], [-9.112, -10.193, 24.213], [-9.35, -14.827, 24.213], [-12.001, -10.193, 24.213], [-8.874, -5.558, 24.213], [-7.548, -7.876, 24.213], [-10.437, -7.876, 24.213], [-10.676, -12.51, 24.213], [-13.326, -7.876, 24.213], [-10.199, -3.241, 24.213], [-11.669, -3.735, 26.429], [-9.018, -8.37, 26.429], [-9.257, -13.004, 26.429], [-11.907, -8.37, 26.429], [-12.146, -13.004, 26.429], [-7.693, -10.687, 26.429], [-10.582, -10.687, 26.429], [-7.455, -6.052, 26.429], [-13.471, -10.687, 26.429], [-10.344, -6.052, 26.429]]}, "run_times": ["search of a film's placings with PET-MAD (104 atoms): 85 s on 16 vCPUs (AMD EPYC).", "r²SCAN+rVV10 relaxation of a slab, 5 runs (40 to 104 atoms): 37 to 826 s each on 16 vCPUs (AMD EPYC, Intel Xeon)."]}